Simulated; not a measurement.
{"material": "ZrO2 with Li on 6.25% of the cation sites and compensating vacancies on 4.69% of the O sites, stress-free", "series": ["Fluorite oxides with 2 Li on cation sites and 3 anion vacancies, in a cell of 32 formula units, stress-free: the host changes", "ZrO2 with 2 X on cation sites and 3 anion vacancies, in a cell of 32 formula units, stress-free: the element X changes"], "method": "Plane-wave PAW DFT in our DFT code, with static nuclei, in a neutral periodic cell of 32 formula units, Zr30Li2O61. Structures were searched with the learned potential PET-MAD, which also proposed the steps, and relaxed on r²SCAN+rVV10's forces at the k-point (¼, ¼, ¼). Values in r²SCAN, PBEsol and LDA are each relaxed again in that functional, on its own lattice, and HSE06's are single points on the r²SCAN+rVV10 structures. Energies, gaps and charges are taken on four k-points that include Γ, after a search for lower electronic states, which also tries spin in the main method, and in the others if the gap is narrow. A gap is between the last filled and the first empty level there, a defect's included. The smooth cutoff is centred at 570 eV, or 510 eV in HSE06. The cell's edges are free and its angles held, but for the monoclinic phase's own. The polar phase's long axis is a, its polar and spacer layers alternate along b, and its polar axis is c. Space groups are those of the pure oxides. Each phase was tested for a plateau by relaxing its atoms further, towards 0.001 eV/Å, and then its cell if they moved, and any fall of over 0.5 meV per formula unit was kept. The cations are in one fixed quasi-random arrangement. Coordinations are Hoppe's effective ones, with their weighted bond lengths. PET-MAD tried each compensating vacancy or guest anion on each site in turn, separately in each stress-free phase. With several such vacancies that reaches only a few of their arrangements, so a phase's lowest one may lie several to tens of meV per formula unit under the one that is given. The search for the tetragonal phase leans against forms in which Hf and Zr lose their eighth bond, and of two searches for a sevenfold phase, one that keeps it whole is preferred to one that half collapses. Two cells' levels are lined up by the mean electrostatic potential at their O atoms. There is no vibrational, surface or interface energy.", "known_errors": ["The checks against measurements give mean differences, for r²SCAN+rVV10 unless another method is named. Our marks were set beforehand. A value's is in brackets, and changes between compositions or stresses have to be within 50% of their size, with 80% going the right way.", "The polar phase's lattice constants, against measured ones of HfO2 with Ce, Y or Zr and of ZrO2: 0.6% off on 16 values (mark 1%). This met our marks.", "The HSE06 gap, against a film of Hf0.5Zr0.5O2: 6% too high on 1 value (mark 10%). This met our marks.", "The tetragonal phase's energy over the monoclinic's at 0 K, against the heats of that change in hot HfO2 and ZrO2: 28% too high on 2 values (mark 30%); the change is 98% off. This missed our marks.", "Whether the dopants with which one lab found a high remanent polarisation (Y, La, Sr, Ba, Nd, Sm and Er) favour polar over monoclinic HfO2, at 6.25%, more than those with a low one (Al, Ga, In, Mg, Co and Ni): 42 of 42 pairs go the right way. This met our marks. The order within either group wasn't tested.", "Which way HfO2's phases move with more Y, Sr, Ba, Mg or Ce, against experiment: 5 of 6 go the right way. This met our marks. The wrong one is Mg's.", "Other dopants weren't checked, nor the effects of vacancies or strain.", "VASP's r²SCAN+rVV10 differs by 6% on 23 energies (of 36 meV per formula unit on average).", "In undoped crystals, on 33 energies (of 47 meV per formula unit on average), the differences from the RPA are 6% for r²SCAN+rVV10, 33% for r²SCAN, 13% for PBEsol, 35% for LDA and 50% for HSE06.", "A doped cell's stress-free phases are searched twice, the second time harder. So a lower form may remain.", "Another quasi-random arrangement of the dopants changed 84 energies between phases by 24% on average, and 28 meV per formula unit at most."], "doubts": ["Some of these results are doubtful; see the notes after them."], "energy_over_the_monoclinic_phase_meV_per_formula_unit": {"antipolar orthorhombic (Pbca)": {"r²SCAN+rVV10": 27.1, "r²SCAN": 44.0, "PBEsol": 43.8, "LDA": 29.8, "HSE06": 59.8, "methods_agree_on_the_sign": "yes"}, "tetragonal (P4₂/nmc)": {"r²SCAN+rVV10": -8.4, "r²SCAN": 11.2, "PBEsol": 1.6, "LDA": -23.6, "HSE06": 23.7, "methods_agree_on_the_sign": "no"}}, "lowest_of_these": {"r²SCAN+rVV10": "tetragonal", "r²SCAN": "monoclinic", "PBEsol": "monoclinic or tetragonal (within 2 meV)", "LDA": "tetragonal", "HSE06": "monoclinic"}, "r²SCAN+rVV10_over_the_polar_phase_in_two_other_quasi_random_arrangements_searched_once_meV_per_formula_unit": [{"monoclinic": -33.6, "antipolar": -20.4, "tetragonal": -54.1}, {"monoclinic": -38.5, "antipolar": -6.3, "tetragonal": -53.4}], "phases": {"polar orthorhombic (Pca2₁)": {"search": "PET-MAD relaxed 475 starts, of which 179 kept this phase, and r²SCAN+rVV10 refined 3.", "not_found": "In r²SCAN+rVV10 it distorted past our own limits for counting it as that phase, or changed its variant. It ended 0.29 Å rms from the pure polar phase, with 4 atoms over 0.7 Å from its sites, and 43% of the way to the tetragonal phase. That end lies at +25.2 meV per formula unit from the monoclinic phase."}, "monoclinic (P2₁/c)": {"search": "PET-MAD relaxed 211 starts, of which 211 kept this phase, and r²SCAN+rVV10 refined 10.", "r²SCAN+rVV10": {"a_b_c_A": [5.317, 5.148, 5.176], "angles_deg": [90.0, 90.0, 99.1], "volume_per_cation_site_A3": 34.98, "by_element": {"Li": {"coordination": 4.8, "bond_A": 2.091, "bader_charge_e": 0.91}, "Zr": {"coordination": 6.5, "bond_A": 2.13, "bader_charge_e": 2.67}, "O": {"coordination": 3.4, "bond_A": 2.131, "bader_charge_e": -1.34}}}, "r²SCAN": {"a_b_c_A": [5.334, 5.163, 5.187], "angles_deg": [90.0, 90.0, 99.2]}, "PBEsol": {"a_b_c_A": [5.306, 5.139, 5.172], "angles_deg": [90.0, 90.0, 99.4]}, "LDA": {"a_b_c_A": [5.262, 5.102, 5.133], "angles_deg": [90.0, 90.0, 99.4]}, "gap_eV": {"r²SCAN+rVV10": 4.06, "r²SCAN": 4.11, "PBEsol": 3.61, "LDA": 3.57, "HSE06": 5.18}, "lowest_sites_found": [{"what": "anion vacancy", "bonded_sites": ["Li", "Zr", "Zr"], "nearest_dopant_A": 2.1, "nearest_vacancy_A": 2.8}, {"what": "anion vacancy", "bonded_sites": ["Li", "Zr", "Zr"], "nearest_dopant_A": 2.0, "nearest_vacancy_A": 4.8}, {"what": "anion vacancy", "bonded_sites": ["Li", "Zr", "Zr"], "nearest_dopant_A": 2.0, "nearest_vacancy_A": 2.8}]}, "antipolar orthorhombic (Pbca)": {"search": "PET-MAD relaxed 275 starts, of which 238 kept this phase, and r²SCAN+rVV10 refined 11.", "r²SCAN+rVV10": {"a_b_c_A": [5.239, 5.021, 5.123], "volume_per_cation_site_A3": 33.69, "by_element": {"Li": {"coordination": 4.3, "bond_A": 2.07, "bader_charge_e": 0.91}, "Zr": {"coordination": 6.5, "bond_A": 2.137, "bader_charge_e": 2.68}, "O": {"coordination": 3.4, "bond_A": 2.135, "bader_charge_e": -1.35}}}, "r²SCAN": {"a_b_c_A": [5.251, 5.034, 5.137]}, "PBEsol": {"a_b_c_A": [5.229, 5.01, 5.111]}, "LDA": {"a_b_c_A": [5.186, 4.975, 5.069]}, "gap_eV": {"r²SCAN+rVV10": 4.14, "r²SCAN": 4.18, "PBEsol": 3.69, "LDA": 3.68, "HSE06": 5.28}, "lowest_sites_found": [{"what": "anion vacancy", "bonded_sites": ["Li", "Zr", "Zr"], "nearest_dopant_A": 2.1, "nearest_vacancy_A": 2.7}, {"what": "anion vacancy", "bonded_sites": ["Li", "Zr", "Zr"], "nearest_dopant_A": 2.0, "nearest_vacancy_A": 4.7}, {"what": "anion vacancy", "bonded_sites": ["Li", "Zr", "Zr"], "nearest_dopant_A": 2.0, "nearest_vacancy_A": 2.7}]}, "tetragonal (P4₂/nmc)": {"search": "PET-MAD relaxed 211 starts, of which 208 kept this phase, and r²SCAN+rVV10 refined 17.", "r²SCAN+rVV10": {"a_b_c_A": [5.147, 5.091, 5.09], "volume_per_cation_site_A3": 33.34, "by_element": {"Li": {"coordination": 4.1, "bond_A": 2.03, "bader_charge_e": 0.91}, "Zr": {"coordination": 6.7, "bond_A": 2.15, "bader_charge_e": 2.69}, "O": {"coordination": 3.5, "bond_A": 2.148, "bader_charge_e": -1.35}}, "rms_shift_from_the_pure_phase_A": 0.25, "share_of_Hf_and_Zr_with_eight_bonds_of_those_that_vacancies_allow": 0.8}, "r²SCAN": {"a_b_c_A": [5.166, 5.106, 5.111]}, "PBEsol": {"a_b_c_A": [5.107, 5.108, 5.109]}, "LDA": {"a_b_c_A": [5.062, 5.061, 5.064]}, "gap_eV": {"r²SCAN+rVV10": 4.38, "r²SCAN": 4.39, "PBEsol": 3.77, "LDA": 3.8, "HSE06": 5.53}, "lowest_sites_found": [{"what": "anion vacancy", "bonded_sites": ["Li", "Zr", "Zr", "Zr"], "nearest_dopant_A": 2.1, "nearest_vacancy_A": 3.3}, {"what": "anion vacancy", "bonded_sites": ["Li", "Zr", "Zr", "Zr"], "nearest_dopant_A": 2.1, "nearest_vacancy_A": 5.7}, {"what": "anion vacancy", "bonded_sites": ["Li", "Zr", "Zr", "Zr"], "nearest_dopant_A": 2.1, "nearest_vacancy_A": 3.3}]}, "non-polar orthorhombic (Pbcn)": {"search": "PET-MAD relaxed 507 starts, of which 0 kept this phase, and r²SCAN+rVV10 refined 2.", "not_found": "In r²SCAN+rVV10 it relaxed to a structure nearer to the tetragonal phase. It ended 0.25 Å rms from the pure tetragonal phase, with 1 atom over 0.7 Å from its sites, and 15% of the way to the polar phase. That end lies at -5.2 meV per formula unit from the monoclinic phase."}}, "r²SCAN+rVV10_structure_of_the_polar_start's_end": {"cell_A": [[10.409, 0.0, 0.0], [0.0, 10.164, 0.0], [0.0, 0.0, 10.222]], "fractional_positions": {"Li": "0.0103 0.0489 0.0035; 0.2153 0.5093 0.3037", "Zr": "0.0126 0.0094 0.4964; 0.9873 0.2398 0.2488; 0.9842 0.2386 0.7604; 0.0181 0.5073 0.0196; 0.0062 0.4964 0.5150; 0.9809 0.7318 0.2732; 0.0094 0.7434 0.7510; 0.2535 0.0176 0.2602; 0.2361 0.9998 0.7523; 0.2485 0.2317 0.9985; 0.2601 0.2457 0.5125; 0.2351 0.5010 0.7585; 0.2563 0.7454 0.9982; 0.2494 0.7446 0.4927; 0.5020 0.0031 0.0138; 0.5063 0.9949 0.5114; 0.5058 0.2440 0.2772; 0.4868 0.2431 0.7623; 0.5054 0.5087 0.0045; 0.5063 0.5069 0.5076; 0.4806 0.7346 0.2585; 0.4842 0.7369 0.7495; 0.7431 0.0019 0.2505; 0.7363 0.0099 0.7600; 0.7624 0.2384 0.0091; 0.7643 0.2372 0.5069; 0.7330 0.5028 0.2626; 0.7419 0.5083 0.7662; 0.7491 0.7420 0.0213; 0.7579 0.7522 0.5225", "O": "0.1388 0.1237 0.1355; 0.1181 0.1407 0.3829; 0.1346 0.1308 0.6317; 0.1174 0.1444 0.8764; 0.0867 0.3941 0.1727; 0.1700 0.4009 0.4527; 0.0675 0.4022 0.6892; 0.1801 0.4038 0.9345; 0.1134 0.6913 0.1260; 0.0986 0.6331 0.3961; 0.1411 0.6372 0.6369; 0.1119 0.6253 0.8823; 0.1432 0.8818 0.3581; 0.0973 0.8825 0.6265; 0.1403 0.8732 0.8789; 0.3895 0.1512 0.1393; 0.3680 0.1168 0.3882; 0.3914 0.1078 0.6383; 0.3559 0.1015 0.8881; 0.4207 0.3440 0.9350; 0.4167 0.3517 0.4237; 0.3198 0.3378 0.6860; 0.3849 0.6313 0.1197; 0.3572 0.6195 0.3827; 0.3822 0.6071 0.6305; 0.3612 0.6110 0.8768; 0.3258 0.8903 0.1269; 0.3985 0.8695 0.3903; 0.3422 0.8576 0.6422; 0.4183 0.8572 0.8972; 0.6375 0.1347 0.1394; 0.6175 0.1277 0.3911; 0.6355 0.1389 0.6383; 0.6057 0.1370 0.8909; 0.5507 0.4078 0.1796; 0.6628 0.3870 0.4192; 0.5694 0.4051 0.6833; 0.6754 0.4072 0.9326; 0.6341 0.6336 0.1384; 0.6039 0.6360 0.3862; 0.6394 0.6321 0.6370; 0.6090 0.6436 0.8857; 0.5815 0.8889 0.1639; 0.6641 0.8903 0.4139; 0.5935 0.8851 0.6594; 0.6828 0.9043 0.9276; 0.8855 0.1134 0.1296; 0.8639 0.1057 0.3785; 0.8879 0.1076 0.6275; 0.8571 0.1182 0.8761; 0.8159 0.3436 0.1790; 0.9206 0.3441 0.4203; 0.8198 0.3500 0.6705; 0.9209 0.3603 0.9237; 0.8803 0.5974 0.1471; 0.8501 0.6105 0.3945; 0.8907 0.6108 0.6447; 0.8670 0.6484 0.8938; 0.8483 0.8527 0.1618; 0.9098 0.8509 0.4277; 0.8430 0.8532 0.6931"}}, "notes_on_the_results": {"doubts": ["Of the Hf and Zr that could have eight bonds in the tetragonal cell, fewer keep them in r²SCAN (48%), PBEsol (43%) and LDA (53%) than in r²SCAN+rVV10 (80%). So that cell has distorted there, and part of the difference between the functionals is one of structure."]}, "run_times": ["one phase's search with PET-MAD, and its r²SCAN+rVV10 relaxations in our DFT code, 20 runs (93 atoms): 808 to 9,033 s each on 8 vCPUs (AMD EPYC, Intel Xeon).", "tighter r²SCAN+rVV10 relaxations of the phases in our DFT code, 11 runs (93 atoms): 49 to 234 s each on 8 vCPUs (AMD EPYC, Intel Xeon).", "r²SCAN+rVV10 single points in our DFT code, with a search for lower electronic states and Bader charges (93 atoms): 622 s on 8 vCPUs (AMD EPYC).", "the phases, bands and saddle relaxed again in r²SCAN, in our DFT code, with steps from PET-MAD (93 atoms): 284 s on 8 vCPUs (Intel Xeon).", "tighter r²SCAN relaxations of the phases in our DFT code (93 atoms): 205 s on 8 vCPUs (Intel Xeon).", "r²SCAN single points in our DFT code, with a search for lower electronic states (93 atoms): 357 s on 8 vCPUs (Intel Xeon).", "the phases, bands and saddle relaxed again in PBEsol, in our DFT code, with steps from PET-MAD (93 atoms): 239 s on 8 vCPUs (AMD EPYC).", "tighter PBEsol relaxations of the phases in our DFT code (93 atoms): 94 s on 8 vCPUs (AMD EPYC).", "PBEsol single points in our DFT code, with a search for lower electronic states (93 atoms): 84 s on 8 vCPUs (Intel Xeon).", "the phases, bands and saddle relaxed again in LDA, in our DFT code, with steps from PET-MAD (93 atoms): 298 s on 8 vCPUs (Intel Xeon).", "tighter LDA relaxations of the phases in our DFT code (93 atoms): 168 s on 8 vCPUs (Intel Xeon).", "LDA single points in our DFT code, with a search for lower electronic states (93 atoms): 54 s on 8 vCPUs (Intel Xeon).", "HSE06 single points in our DFT code, with a search for lower electronic states (93 atoms): 23 s on one H100.", "r²SCAN+rVV10 single points in our DFT code, with a search for lower electronic states, 2 runs (93 atoms): 188 to 290 s each on 8 vCPUs (Intel Xeon)."]}